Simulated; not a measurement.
{"formula": "CrB", "space_group": "Cmcm", "property": "core-level shift in X-ray photoemission", "of": {"line": "Cr 2p", "reference": "chromium, in space group 229"}, "method": {"name": "r²SCAN without spin–orbit coupling, with a core electron lifted to the Fermi level on one atom in a supercell of 48 atoms, and the valence electrons relaxed (ΔSCF). Our own script subtracts the reference crystal's result", "program": "VASP 6.6.1", "known_error": "Our only tests on magnets were ten lines of Fe, Co, Ni, NiO, Co₃Sn₂S₂, CuBi₂O₄ and VN (to which r²SCAN gives moments), of which divalent Cu's lay 1.5 eV below the measured one, and the others from 0.7 below to 0.4 above, while in ionic oxides without moments most lines were about 1 eV too high."}, "notes": ["A positive shift is a higher binding energy than the reference's. The initial-state part is from the level's depth in the ground state, and the screening part is positive where the hole is screened less well than in the reference. Satellites, vibrations and surfaces are left out.", "The level's depth is from the crystal's own cell, and the screening part from two runs of the supercell with the same settings, with the hole and without. There the hole's atom is a species of its own, and the others may have softer PAW files.", "The reference was calculated at its measured structure.", "The remaining notes are on the crystal's structure and ground state.", "A real form can lie above another if it is made at high pressure or temperature. DFT can also misrank two forms, as r²SCAN puts rutile above anatase, and hcp Co above bcc.", "r²SCAN puts the magnetic metals Cr, Fe and Co too low in energy beside many of their compounds, so one that has been made can seem unstable, most of all where that element is among its competing phases."], "caution": "The crystal's structure or ground state is in some doubt; see the notes after the results.", "values": {"binding_energy_from_the_fermi_level_eV": 573.89, "binding_energy_shift_eV": -0.37, "initial_state_part_eV": 0.05, "screening_part_eV": -0.43, "counted_from": "the Fermi level", "reference_counted_from": "the Fermi level"}, "structure": {"cell": {"a": 2.905, "b": 7.815, "c": 2.912}, "sites": [["Cr", "4c", 0, 0.1453, 0.25], ["B", "4c", 0, 0.4351, 0.25]], "relaxed_in": "r²SCAN", "starting_structure": "a measured one from the Crystallography Open Database"}, "ground_state": {"method": "r²SCAN", "program": "our DFT code", "energy_above_hull_meV_per_atom": 7, "magnetic_order": "antiferromagnetic"}, "notes_on_the_results": {"notes": ["The spins were started in the crystal's antiferromagnetic order. The reference, chromium, is calculated with no moments allowed, so any shift includes what the moments themselves do. The calculated moment on Cr, if it is real, would split the line into a multiplet. That is left out, since the level is averaged over both spins, so a spectrum's tallest peak may lie elsewhere. The hole changes its atom's valence moment from 0.6 to 2.4 μB. A real line then has satellites, and this is the energy of its best screened part. With the hole, the moments of other atoms changed markedly, which they may have no time to do in photoemission, so the energy may be too low.", "The remaining notes are on the crystal's structure and ground state.", "The crystal lies 7 meV per atom above another structure of this formula, one from the Materials Project in space group I4_1/amd.", "DFT often gives a metal weak moments that the real one lacks, so this one's may not be real."]}, "run_times": {"this_property": ["VASP, r²SCAN ground state with its core levels, 2 runs: 15 s (1 atom, 26×26×26 k-mesh) and 6.3 min (8 atoms, 1,470 k-points, spin-polarised) on 16 vCPUs (Intel Xeon).", "VASP, r²SCAN ΔSCF core-level binding energy from a ground state and a core-hole run, 2 runs: 8.5 min (32 atoms, 4×4×4 k-mesh) and 2.2 h (48 atoms, 60 k-points, spin-polarised) on 16 vCPUs (AMD EPYC).", "Together these used 39 vCPU-hours.", "Its runs, timed or not, include those on its reference."]}}